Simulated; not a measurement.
{"formula": "C12H8I4N2O2Ru", "space_group": "P-1", "property": "Bader charges", "method": {"name": "r²SCAN+rVV10, with Bader's analysis of the density", "program": "our DFT code", "known_error": "In our tests on over 100 crystals, our DFT code's and VASP's mean charges of an element differed by 0.01 e in the median, and by about 0.3 e at most, in perchlorates, where our DFT code's match a calculation with all the electrons."}, "notes": ["Sites are numbered by element in the order of the structure's list, and are given only where an element's atoms differ by 0.05 e or more.", "A Bader charge is not an oxidation state: in a salt it's usually smaller, and in an alloy it also counts how the atoms share the space.", "Our own script averages the atoms' charges, and gives any maximum of the density on a bond between two like atoms of a non-metal or metalloid to those atoms.", "The values leave out spin–orbit coupling.", "The remaining notes are on the crystal's structure and ground state.", "With spin–orbit coupling a gap in r²SCAN+rVV10 is usually too narrow, so it needn't be nearer the real one than the gap without."], "caution": "The crystal's structure or ground state is in some doubt; see the notes after the results.", "values": {"mean_charges_e": {"N": -1.31, "H": 0.09, "Ru": 0.97, "C": 0.34, "O": -1.19, "I": -0.2}, "charges_of_unlike_sites_e": {"C1": 0.53, "C2": -0.01, "C3": 0.5, "C4": 0.0, "C5": -0.02, "C6": 0.0, "C7": 0.51, "C8": 0.0, "C9": 1.03, "C10": 0.0, "C11": 0.53, "C12": 1.02, "I1": -0.08, "I2": -0.28, "I3": -0.16, "I4": -0.29}, "mean_basin_volumes_Å3": {"N": 12.0, "H": 6.6, "Ru": 13.8, "C": 10.4, "O": 21.0, "I": 47.4}}, "structure": {"cell": {"a": 9.256, "b": 10.317, "c": 10.435, "alpha": 112.42, "beta": 93.79, "gamma": 90.33}, "sites": [["N", "2i", 0.1205, 0.3424, 0.1342], ["N", "2i", 0.3156, 0.2198, 0.9574], ["H", "2i", 0.0655, 0.4287, 0.3373], ["H", "2i", 0.0697, 0.2416, 0.7144], ["H", "2i", 0.0954, 0.6974, 0.1522], ["H", "2i", 0.1877, 0.5254, 0.723], ["H", "2i", 0.2697, 0.5921, 0.9742], ["H", "2i", 0.266, 0.1352, 0.5637], ["H", "2i", 0.4796, 0.8596, 0.0757], ["H", "2i", 0.4981, 0.0808, 0.6719], ["Ru", "2i", 0.3312, 0.2808, 0.1767], ["C", "2i", 0.0262, 0.402, 0.2302], ["C", "2i", 0.062, 0.6688, 0.0431], ["C", "2i", 0.0784, 0.3086, -0.002], ["C", "2i", 0.1148, 0.5724, 0.8042], ["C", "2i", 0.1598, 0.6098, 0.9433], ["C", "2i", 0.1705, 0.2187, 0.7589], ["C", "2i", 0.1894, 0.2475, 0.9007], ["C", "2i", 0.281, 0.1587, 0.6742], ["C", "2i", 0.3248, 0.3439, 0.3694], ["C", "2i", 0.4084, 0.1282, 0.733], ["C", "2i", 0.4216, 0.1612, 0.875], ["C", "2i", 0.4824, 0.7825, 0.8084], ["O", "2i", 0.3177, 0.3836, 0.4872], ["O", "2i", 0.3675, 0.8218, 0.8035], ["I", "2i", 0.0227, 0.8623, 0.6294], ["I", "2i", 0.2126, 0.0253, 0.1387], ["I", "2i", 0.233, 0.7396, 0.4397], ["I", "2i", 0.447, 0.5307, 0.1982]], "relaxed_in": "r²SCAN+rVV10", "starting_structure": "a measured one from the Crystallography Open Database"}, "ground_state": {"method": "r²SCAN+rVV10", "program": "our DFT code", "energy_above_hull_meV_per_atom": 183, "magnetic_order": "none"}, "notes_on_the_results": {"notes": ["The basins leave out 3% of the cell, where the density is under 0.001 electrons per bohr³.", "The remaining notes are on the crystal's structure and ground state.", "The ground state's band edges weren't searched for again with spin–orbit coupling, so its gap with that may be too wide.", "In our tests on crystals of molecules, so narrow a gap in r²SCAN+rVV10 was typically 25 to 40% narrower than HSE06's."]}, "run_times": {"this_property": ["Our DFT code, r²SCAN+rVV10 single point with Bader charges (58 atoms, 48 k-points): 1.9 min on 16 vCPUs (Intel Xeon)."]}}